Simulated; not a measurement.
{"formula": "Zr3Pt4Zn2", "space_group": "C2/m", "property": "orbital make-up of the electronic states", "method": {"name": "r²SCAN, with Löwdin's projections of the states", "program": "our DFT code", "known_error": "In our tests on 61 crystals, our DFT code and VASP agreed within 0.05 eV on a centre and 1 point on a share nine times in ten, but another choice of orbitals often changes a share by 10 to 60% of itself, and typically moves a centre by 0.1 eV, or by 0.3 for an early metal's d and 0.7 for a metal's p."}, "notes": ["Our DFT code projects the states on free atoms' orbitals, made orthogonal by Löwdin's method, and our own script averages over energy, so counts and shares are approximate.", "A shell's centre is the mean energy of the middle 80% of its filled states, over all its element's atoms, and its marks are the means around their 10% and 90% points. Its count includes its share of the bonds, so a formally empty shell has one too.", "In our tests against measurement (in arXiv:1505.05245 and arXiv:2007.11150), r²SCAN put the d states of Zn and Cd 1.6 to 3.2 eV too high.", "Energies are from the Fermi level, and states are counted down to −12 eV, or −17 for Zr 4d and Zn 3d. A shell may have gaps between its marks, so its centre is a mean and needn't be a level. Weight in a distant band can pull a mark far out, and the centre too.", "Densities of states are of both spins, and are converged to about 5%, except beside narrow peaks and in dips. Those at the Fermi level are averaged over about 0.1 eV, so beside a steep edge they take in its tail.", "The rest of the states lies in shells that aren't named, such as most elements' outer s, or in no orbital, as between the atoms. Most metals' empty p shells aren't projected on, so their neighbours' counts and shares take in part of that weight.", "These states are calculated without spin–orbit coupling, which would split Pt 5d."], "structure": {"cell": {"a": 8.208, "b": 4.692, "c": 8.429, "beta": 102.24}, "sites": [["Zr", "2a", 0, 0, 0], ["Zr", "4i", 0.3728, 0, 0.2602], ["Pt", "4i", 0.0493, 0, 0.334], ["Pt", "4i", 0.3128, 0, 0.9278], ["Zn", "4i", 0.268, 0, 0.5989]], "relaxed_in": "r²SCAN", "starting_structure": "a calculated one from the Alexandria database"}, "values": {"filled_shells": {"Zr 4d": {"electrons_per_atom": 3.0, "centre_eV": -2.98, "lower_mark_eV": -5.7, "upper_mark_eV": -0.4}, "Pt 5d": {"electrons_per_atom": 9.0, "centre_eV": -3.82, "lower_mark_eV": -5.3, "upper_mark_eV": -2.1}, "Zn 3d": {"electrons_per_atom": 10.0, "centre_eV": -7.54, "lower_mark_eV": -7.8, "upper_mark_eV": -6.9}}, "states_at_the_fermi_level_per_eV_per_atom": 0.58, "mean_states_per_eV_per_atom_in_ranges_from_the_fermi_level": {"−1.5 to 0 eV": 0.5, "−0.3 to 0 eV": 0.52, "0 to 0.3 eV": 0.56, "0 to 1.5 eV": 0.56}, "shares_at_the_fermi_level_percent": {"Zr 4d": 56, "Pt 5d": 17, "the rest": 27}, "states_at_the_fermi_level_per_eV_per_atom_of_its_element": {"Zr 4d": 0.97, "Pt 5d": 0.22, "Zn 3d": 0.009}}, "ground_state": {"method": "r²SCAN", "program": "our DFT code", "energy_above_hull_meV_per_atom": 88, "magnetic_order": "none"}, "notes_on_the_results": {"notes": ["Within 1.5 eV of the Fermi level the density of states, per eV and atom and averaged over about 0.1 eV, is highest (0.87) at +1.40 eV. Within 1.5 eV of the Fermi level it is lowest (0.39) at +0.95 eV."]}, "run_times": {"this_property": ["Our DFT code, r²SCAN single point with density of states (9 atoms, 405 k-points, 2,048-point k-mesh for the density of states): 45 s on 16 vCPUs (AMD EPYC)."]}}